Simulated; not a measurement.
{"formula": "CaYB", "space_group": "Cmcm", "property": "magnetic ground state among collinear orders", "method": {"name": "r²SCAN", "program": "dft", "known_error": "On metals with no moment on V to Ni or in an f shell in our tests, it told rightly whether a magnet has a net moment or is an antiferromagnet in 4 of 7, gave moments to 7 of 18 that have no magnetic order, and made weak magnets' moments several times too large. Its competing phases and elements may have used any of our builds. Put on one zero, their energies agreed within 0.13 meV per atom in nine of ten, but about one magnetic run in fifty ended in another state."}, "notes": ["The moments are spins alone, and a site's is that within a sphere whose radius is about 0.4 of its atom's shortest bond."], "caution": "Some of these results are doubtful; see the notes after them.", "values": {"magnetic_order": "antiferromagnetic", "kind_of_order_is_decided_in_this_method": true, "net_moment_μB_per_formula_unit": 0.0, "site_moments_μB": {"Ca": [0.02, -0.02], "Y": [0.05, -0.05], "B": [0.02, -0.02]}, "list_of_orders": [{"order": "spins opposed in none of the Ca–Ca pairs at 3.29 Å, all at 3.60 Å and half at 4.00 Å", "energy_meV_per_magnetic_atom": -3.8}, {"order": "spins opposed in all of the Y–Y pairs at 3.57 Å", "energy_meV_per_magnetic_atom": -2.8}, {"order": "parallel spins", "energy_meV_per_magnetic_atom": 0}, {"order": "spins opposed in all of the Ca–Ca pairs at 3.29 Å, none at 3.60 Å and half at 4.00 Å", "energy_meV_per_magnetic_atom": 0.7}]}, "structure": {"cell": {"a": 3.581, "b": 25.586, "c": 3.286}, "sites": [["Ca", "4c", 0, 0.188, 0.25], ["Y", "4c", 0, 0.4375, 0.25], ["B", "4c", 0, 0.0121, 0.25]], "relaxed_in": "r²SCAN", "starting_structure": "a calculated one from the Alexandria database"}, "ground_state": {"method": "r²SCAN", "program": "dft", "energy_above_hull_meV_per_atom": 77}, "notes_on_the_results": {"notes": ["By their coarse meshes of k-points, the list's energies can be several meV off.", "Spins are parallel out to 9.86 Å, and opposed in all of the Y–Y pairs at 9.90 Å and in none at 10.49 Å. Each spin is spread over several atoms or lies between them. The spin density's absolute value adds up to 0.71 μB per formula unit, and the moments within atomic spheres, without their signs, to 0.09. The state that counts as parallel spins has a net moment of 0.12 μB per formula unit, though part of that state's own spin density is opposed, so that its absolute value adds up to 0.23. DFT often gives a metal weak moments that the real one lacks, so this one's may not be real.", "This is the lowest state found from 17 collinear starts. The list's distances and energies, per Y, are from rougher runs with fewer k-points, on the structure relaxed from parallel spins. The order that ends lowest has none of Ca–Ca at 3.29 Å, none of Y–Y at 3.57 Å, none of Ca–Ca at 3.60 Å and all at 4.00 Å opposed. With the two compared states relaxed and with the full k-points, this state lies 16.2 meV per Y below parallel spins. Most of the moment lies outside the spheres of the atoms that count as magnetic, so these energies aren't couplings between those atoms' spins. The list leaves out the starts that lost their opposed spins, or that were compared only on other k-points. With the full k-points, the start that is lowest in the list ends 10.8 meV per Y above this order, before either is relaxed."]}}